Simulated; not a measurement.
{"formula": "Ni2Rh5Ir2", "space_group": "P-1", "property": "magnetic ground state among collinear orders", "method": {"name": "r²SCAN", "program": "dft", "known_error": "On metals of V to Ni other than oxides and halides in our tests, it told rightly whether a magnet has a net moment or is an antiferromagnet in 82 of 96, made strong magnets' net moments 14% too large on average, and gave moments to 13 of 22 that have no magnetic order. Its competing phases and elements may have used any of our builds. Put on one zero, their energies agreed within 0.13 meV per atom in nine of ten, but about one magnetic run in fifty ended in another state."}, "notes": ["The moments are spins alone, and a site's is that within a sphere whose radius is about 0.4 of its atom's shortest bond.", "A label such as Rh1 counts that element's sites, in the structure's order.", "The values with spin–orbit coupling rest on a further run, with no atom moved and the spins started along c. All the others leave it out.", "The polarisation is averaged over about 0.1 eV.", "Moments that are too large can reverse the polarisation's sign, as they do in iron.", "In our tests r²SCAN made most magnetic metals' net moments too large, a few by over half. A weak moment can be several times too large, and even a large one may not be real."], "caution": "Some of these results are doubtful; see the notes after them.", "structure": {"cell": {"a": 4.584, "b": 4.595, "c": 5.944, "alpha": 82.37, "beta": 75.49, "gamma": 80.67}, "sites": [["Ni", "2i", 0.3333, 0.6661, 0.6645], ["Rh", "1a", 0, 0, 0], ["Rh", "2i", 0.2233, 0.4457, 0.1123], ["Rh", "2i", 0.4485, 0.8872, 0.2291], ["Ir", "2i", 0.1089, 0.2255, 0.5531]], "relaxed_in": "r²SCAN", "starting_structure": "a calculated one from the Alexandria database"}, "values": {"magnetic_order": "ferromagnetic", "kind_of_order_is_decided_in_this_method": true, "net_moment_μB_per_formula_unit": 2.72, "magnetisation_T": 0.27, "site_moments_μB": {"Ni": 0.68, "Rh1": 0.19, "Rh2": 0.29, "Rh3": 0.25, "Ir": 0.12}, "spin_polarisation_at_fermi_level_percent": 4, "with_spin_orbit": {"sizes_of_spin_moments_μB": {"Ni": 0.65, "Rh": 0.23}, "net_spin_moment_μB_per_formula_unit": 2.53}, "without_it_on_the_same_k_points": {"sizes_of_spin_moments_μB": {"Ni": 0.66, "Rh": 0.24}, "net_spin_moment_μB_per_formula_unit": 2.59}, "list_of_orders": [{"order": "parallel spins", "energy_meV_per_magnetic_atom": 0}, {"order": "spins opposed in none of the Ni–Rh3 pairs at 2.61 Å, none of the Rh1–Rh3 pairs at 2.69 Å, half of the Ni–Ni pairs at 3.74 Å, half of the Ni–Rh1 pairs at 3.75 Å and none of the Ni–Rh3 pairs at 3.78 Å (0.2 μB on only 3/5 of the Rh)", "energy_meV_per_magnetic_atom": 4.8}, {"order": "spins opposed in none of the Ni–Rh3 pairs at 2.61 Å, all of the Rh1–Rh3 pairs at 2.69 Å, none of the Ni–Ni pairs at 3.74 Å, none of the Ni–Rh1 pairs at 3.75 Å and all of the Ni–Rh3 pairs at 3.78 Å (0.2 μB on only 3/5 of the Rh)", "energy_meV_per_magnetic_atom": 17.5}, {"order": "spins opposed in all of the Ni–Rh3 pairs at 2.61 Å, none of the Rh1–Rh3 pairs at 2.69 Å, all of the Ni–Ni pairs at 3.74 Å, none of the Ni–Rh1 pairs at 3.75 Å and none of the Ni–Rh3 pairs at 3.78 Å (0.5 μB on Ni)", "energy_meV_per_magnetic_atom": 21}]}, "ground_state": {"method": "r²SCAN", "program": "dft", "energy_above_hull_meV_per_atom": 35}, "notes_on_the_results": {"notes": ["By their coarse meshes of k-points, the list's energies can be several meV off.", "This is the lowest state found from 35 collinear starts. The list's distances and energies, per Ni, are from rougher runs with fewer k-points, on the structure relaxed from parallel spins. With the two compared states relaxed and with the full k-points, the best other state lies 5.1 meV per Ni higher. The list leaves out further states, from +18.5 up."]}}